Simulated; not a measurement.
{"formula": "BaMn2P2", "space_group": "I4/mmm", "property": "magnetic ordering temperature, exchange couplings and magnons", "method": {"name": "r²SCAN linear response, with a classical Monte Carlo", "program": "The DFT code and UppASD 6.0.2"}, "notes": ["The spins are turned slightly, with all the electrons free to relax, and the energy is mapped on E = −Σ J e·e over pairs of unit vectors, so a positive J favours parallel spins.", "The magnons are from linear spin-wave theory without anisotropy.", "The Curie–Weiss temperature is much rougher than an ordering temperature, and can have the wrong sign where couplings compete.", "A coupling's neighbours are the number of such pairs that an atom of its first site has, on average.", "With the same couplings, quantum spins S would have mean-field and Curie–Weiss temperatures (S + 1)/S times as large as these classical ones.", "The remaining notes are on the crystal's structure and ground state.", "r²SCAN can choose the wrong magnetic order, or give one to a crystal that really has none."], "caution": "Some of these results are doubtful; see the notes after them.", "structure": {"cell": {"a": 4.036, "c": 13.072}, "sites": [["Ba", "2a", 0, 0, 0], ["Mn", "4d", 0, 0.5, 0.25], ["P", "4e", 0, 0, 0.3545]], "relaxed_in": "r²SCAN", "starting_structure": "a calculated one from the Materials Project"}, "values": {"neel_temperature_K": 382, "mean_field_temperature_K": 1070, "curie_weiss_temperature_K": -3020, "model_keeps_the_order": true, "magnon_bandwidth_meV": 131, "fastest_magnon_speed_km_per_s": 44, "slowest_magnon_speed_km_per_s": 30, "mean_spins_with_what_they_induce_μB": {"Mn": 4.3}, "chief_couplings": [{"pair": "Mn–Mn", "distance_Å": 2.85, "neighbours": 4, "spins": "opposed", "J_meV": -118.2}, {"pair": "Mn–Mn", "distance_Å": 4.04, "neighbours": 4, "spins": "parallel", "J_meV": -57.2}, {"pair": "Mn–Mn", "distance_Å": 5.71, "neighbours": 4, "spins": "parallel", "J_meV": 2.5}, {"pair": "Mn–Mn", "distance_Å": 6.54, "neighbours": 2, "spins": "opposed", "J_meV": -13.6}, {"pair": "Mn–Mn", "distance_Å": 7.13, "neighbours": 8, "spins": "parallel", "J_meV": -3.9}, {"pair": "Mn–Mn", "distance_Å": 7.68, "neighbours": 4, "spins": "opposed", "J_meV": -4.6}, {"pair": "Mn–Mn", "distance_Å": 7.68, "neighbours": 4, "spins": "opposed", "J_meV": -1.4}]}, "measured": ["The measured magnetic order is antiferromagnetic, in a collinear Néel-type pattern, down to 2 K, by magnetic susceptibility, on a single crystal (Jacobs and Pandey, arXiv:2402.06432, 2024).", "The measured Néel temperature is 795 K, by magnetic susceptibility, on a single crystal (Jacobs and Pandey, arXiv:2402.06432, 2024).", "A real order can be non-collinear, or repeat over a longer distance than any of the few arrangements that are calculated."], "ground_state": {"method": "r²SCAN", "program": "dft", "energy_above_hull_meV_per_atom": 0, "magnetic_order": "antiferromagnetic"}, "notes_on_the_results": {"notes": ["In this calculation it is an insulator, with a gap of 0.49 eV. That is judged on a k-mesh, between whose points so narrow a gap may close.", "All of one atom's couplings add up to: Mn +278 meV. In such a sum each counts as positive where it favours this order. The model fades them out between 7 and 14 Å, and each sum is of the faded ones, though the chief couplings are given whole. In the model, parallel spins lie 529 meV per spin above this order, with the structure held.", "In the model this order is stable against every small turn, so no spiral, canting or other order lies lower.", "Couplings that oppose this order cancel 49% of those that favour it. The Monte Carlo's figure is sensitive to errors in that share.", "The response is on a k-mesh of 243 points, with a smearing of 0.05 eV.", "For Cr, Mn, Fe and Ni, r²SCAN's couplings are usually too strong (judging by Alaei et al., arXiv:2504.15764). Classical spins order too low, which partly hides that in the temperature.", "The remaining notes are on the crystal's structure and ground state.", "Without a U, the gap in r²SCAN of a compound with moments on an open d shell can be several times too narrow."]}, "run_times": {"this_property": ["r²SCAN single point (5 atoms, 147 k-points, spin-polarised, light settings): 14 s on 4 vCPUs (Intel Xeon).", "r²SCAN single point with exchange couplings (5 atoms, 243 k-points, spin-polarised): 2.5 min on 4 vCPUs (Intel Xeon).", "UppASD, classical Heisenberg Monte Carlo temperature scan with the model's ground state and spin waves (2 spins and 208 couplings per cell, supercells of some thousands of spins): 4.0 min on 2 vCPUs (AMD EPYC).", "Together these used 19 vCPU-minutes."]}}